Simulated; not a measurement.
{"molecule": "TaCl3(OiPr)2", "what": "How trichlorodiisopropoxotantalum ionises, takes up an electron and breaks into ions, in the gas", "formula": "C6H14Cl3O2Ta", "ligands": {"OiPr": "isopropoxo"}, "about": "Each species is calculated as one molecule in vacuum, in its lowest form found. Molecules are chosen to fill series, and some have never been made.", "series": ["The ions of TaCl3X2, in the gas", "The ions of TaCl₅₋ₙ(OiPr)ₙ, in the gas", "The ions of TaCl3(OiPr)ₙ, in the gas", "Ions by the loss of Cl from TaCl3X2, in the gas", "Ions by the loss of Cl from TaCl₅₋ₙ(OiPr)ₙ, in the gas", "Ions by the loss of Cl from TaCl3(OiPr)ₙ, in the gas", "Ions by the loss of X from TaCl3X2, in the gas"], "method": {"program": "PySCF 2.15.1, with density fitting. Our own code converges most of its orbitals, by direct minimisation, moves the atoms, and does some of its sums in a faster order.", "structures": "Relaxed in ωB97X-D3(BJ) and def2-TZVP (def2-SVP on C and H past 12 atoms), with core potentials beyond Kr, and with diffuse s and p functions for an anion. Differences of its forces gave the harmonic vibrations. Hirshfeld's charges and spins rest on spherical, spin-restricted Hartree–Fock atoms in their ground configurations, with fractional fillings.", "search": "A neutral's shapes, conformers and spins were searched with the learned potential OrbMol-v2, and then with DFT. Each ion was relaxed in its likely spins, first in def2-SVP, from the neutral's structure, from forms that the potential proposed and, with up to 8 atoms, from stretched and bent ones. It's the lowest form that any start reached, even if its bonds changed. Other isomers weren't searched for, and may lie lower.", "energies": "Differences of single points on those structures, with all electrons and scalar relativity (X2C), in x2c-TZVPPall with diffuse s, p and d functions (on H, x2c-TZVPall with a diffuse s). Each electronic state is the lowest found in ωB97X-D3(BJ), and the other methods start from it. Open shells are unrestricted, and so is a singlet where that was found to lower it. The main method is ωB97M-V, whose VV10 term is added after convergence, and B2GP-PLYP is a double hybrid. Each species has the spin that is lowest in ωB97M-V, unless all three other functionals put another lower. PBE0, and r²SCAN more so, tend to spread a hole or an extra electron too widely, which makes such ions too stable. An anion counts only if it holds its electron, in ωB97M-V and at its own structure, since the energy of one that doesn't depends on the basis.", "shared_terms": "Every method's value includes the same spin–orbit shift, from two-component X2C with Boettger's screening, in a split-valence basis, with 30% exact and 70% non-collinear Slater exchange, whose spin part is scaled where a transition metal's spin would otherwise change. In tests that scaling itself lowered a state by up to 0.14 eV (2% of an ionisation energy), and which states had it isn't recorded. The shift can also miss much of a degenerate level's lowering, which matters most in small radicals of heavy metals. Adiabatic values and thresholds are for 0 K, with the same unscaled zero-point energies. Vertical ones have none. An affinity is positive where the anion lies below the neutral.", "neutrals_whose_search_was_refined_in_PBE0-D3(BJ)_in_dft": ["TaCl3(OiPr)2", "TaCl2(OiPr)2", "TaCl3(OiPr)", "OiPr"]}, "checks_against_measurements": ["On 24 measured vertical ionisation energies of transition metals' compounds (d⁰ and d¹⁰ halides and oxides, metallocenes and two carbonyls), ωB97M-V is off by a mean of 0.22 eV (2.3%), which passes the limit of 5% that was set beforehand, as do its trends. It had no case like this one, so this counts as unchecked.", "On 23 measured adiabatic ionisation energies of transition metals' compounds (small oxides, carbonyls, Cp compounds and three monofluorides), ωB97M-V is off by a mean of 0.22 eV (2.9%), which passes the limit of 5% that was set beforehand, as do its trends. It had no case like this one, so this counts as unchecked.", "On 36 measured adiabatic electron affinities of transition metals' compounds (mostly oxides and carbonyls, with only two halides), ωB97M-V is off by a mean of 0.20 eV (9.8%), which passes the limit of 12% that was set beforehand, as do its trends. It had no case like this one, so this counts as unchecked.", "On 14 measured vertical detachment energies (two thirds of them of metal halides' closed-shell anions), ωB97M-V is off by a mean of 0.13 eV (2.7%), but that is too few to judge. It gave no value for 1 more. Its mean signed error is -2.0%, and its largest is 0.22 eV. Its differences between related molecules are 17% off, and 5 of the 5 that are clearly not zero have the right sign. The other methods' mean errors are PBE0-D3(BJ) 11.1% on 14, r²SCAN-D4 15.0% on 14, B2GP-PLYP-D3(BJ) 5.4% on 14, CCSD(T) 1.2% on 14.", "On 16 measured thresholds of dissociative ionisation (of halomethanes, three hydrides and three carbonyls), ωB97M-V is off by a mean of 0.25 eV (2.1%), which passes the limit of 3% that was set beforehand, as do its trends. It had no case like this one, so this counts as unchecked.", "Vertical affinities and the other thresholds have no check of their own."], "check_of_the_search": "120 of these molecules, of up to 25 atoms, were drawn at random and calculated again from other starts, with twice the search. Of 63 main-group ones, 59 kept their ionisation energies and adiabatic affinity within 0.05 eV (about 0.5% of an ionisation energy), and in 1 a value changed by over 0.2 eV or only one search found the ion. Of 57 with a transition metal, 54 kept their ionisation energies and adiabatic affinity within 0.05 eV (about 0.5% of an ionisation energy), and in none a value changed by over 0.2 eV or only one search found the ion.", "check_in_a_second_code": "Psi4 1.11 repeated ωB97M-V's single points for 56 small molecules drawn at random, from its own first guess and with no search for the electronic state. Of 99 adiabatic ionisation energies and affinities, 88 agree within 0.02 eV (about 0.2% of an ionisation energy, or 1% of an affinity), and 9 differ by over 0.1 eV. In 8 of those Psi4's total energies are the higher, as they would be if it stopped in a higher state. The median difference is 0.3 meV. ", "doubts": ["Some of these results are doubtful; see the notes after them."], "ionisation": {"vertical_ionisation_energy": {"eV": {"ωB97M-V": 10.39, "PBE0-D3(BJ)": 9.94, "r²SCAN-D4": 9.56, "B2GP-PLYP-D3(BJ)": 10.29}, "agreement": "They agree on its sign, and span 0.83 eV (8% of ωB97M-V's).", "of_which_eV": {"spin–orbit": -0.01}}, "adiabatic_ionisation_energy": {"eV": {"ωB97M-V": 9.18, "PBE0-D3(BJ)": 8.97, "r²SCAN-D4": 8.92, "B2GP-PLYP-D3(BJ)": 9.08}, "agreement": "They agree on its sign, and span 0.26 eV (3% of ωB97M-V's).", "of_which_eV": {"zero-point": 0.0, "spin–orbit": -0.02}}, "the_ion's_relaxation_from_the_neutral's_structure_in_ωB97M-V_eV": -1.2, "the_orbital_that_is_emptied_in_ωB97M-V": {"percent_on": {"Cl 3p": 98}, "rms_radius_Å": 2.2, "without_that_electron_it_is_a": "doublet"}}, "attachment": {"vertical_electron_affinity": {"eV": {"ωB97M-V": 1.2, "PBE0-D3(BJ)": 1.04, "r²SCAN-D4": 0.89, "B2GP-PLYP-D3(BJ)": 0.93}, "agreement": "They agree on its sign, and span 0.31 eV (26% of ωB97M-V's).", "of_which_eV": {"spin–orbit": 0.04}}, "adiabatic_electron_affinity": {"eV": {"ωB97M-V": 1.66, "PBE0-D3(BJ)": 1.44, "r²SCAN-D4": 1.31, "B2GP-PLYP-D3(BJ)": 1.37}, "agreement": "They agree on its sign, and span 0.35 eV (21% of ωB97M-V's).", "of_which_eV": {"zero-point": 0.05, "spin–orbit": 0.01}}, "anion's_vertical_detachment_energy": {"eV": {"ωB97M-V": 2.11, "PBE0-D3(BJ)": 1.89, "r²SCAN-D4": 1.71, "B2GP-PLYP-D3(BJ)": 1.78}, "agreement": "They agree on its sign, and span 0.40 eV (19% of ωB97M-V's).", "of_which_eV": {"spin–orbit": 0.04}}, "the_ion's_relaxation_from_the_neutral's_structure_in_ωB97M-V_eV": -0.44, "the_extra_electron's_orbital_in_the_relaxed_anion_in_ωB97M-V": {"percent_on": {"Ta 5d": 70, "Cl 3p": 20, "beyond the free atoms' filled and partly filled shells": 8}, "rms_radius_Å": 1.7, "without_that_electron_it_is_a": "singlet"}}, "breaking": {"a_threshold_is": "The least energy that an electron has to bring, for two parts at rest in their lowest forms. An ion can appear later than that, since no barrier or rate of breaking is calculated, and attachment happens only at the molecule's resonances, which aren't calculated either. A negative threshold means that the step gives out energy. To break a bond into neutrals or an ion pair, an electron usually has to excite the molecule first, which can take several eV more than the energy given. Only the breaks that are listed were calculated, and another, such as one within a ligand or the loss of H2 or HX, may need less.", "breaks": [{"parts": [{"species": "TaCl2(OiPr)2", "name": "dichlorodiisopropoxotantalum", "spins": {"TaCl2(OiPr)2": "doublet", "TaCl2(OiPr)2⁺": "singlet", "TaCl2(OiPr)2⁻": "singlet"}, "in_ωB97M-V_eV": {"adiabatic ionisation energy": 5.56, "adiabatic electron affinity": 1.31}}, {"species": "Cl", "name": "chlorine atom", "spins": {"Cl": "doublet", "Cl⁺": "triplet", "Cl⁻": "singlet"}, "in_ωB97M-V_eV": {"adiabatic ionisation energy": 12.99, "adiabatic electron affinity": 3.59}}], "thresholds": [{"bond dissociation energy at 0 K": "TaCl3(OiPr)2 → TaCl2(OiPr)2 + Cl", "eV": {"ωB97M-V": 4.15, "PBE0-D3(BJ)": 4.2, "r²SCAN-D4": 4.32, "B2GP-PLYP-D3(BJ)": 4.33}, "agreement": "They agree on its sign, and span 0.18 eV (4% of ωB97M-V's).", "of_which_eV": {"zero-point": -0.05, "spin–orbit": -0.06}}, {"dissociative ionisation": "e⁻ + TaCl3(OiPr)2 → TaCl2(OiPr)2⁺ + Cl + 2 e⁻", "eV": {"ωB97M-V": 9.71, "PBE0-D3(BJ)": 9.64, "r²SCAN-D4": 9.69, "B2GP-PLYP-D3(BJ)": 9.64}, "agreement": "They agree on its sign, and span 0.07 eV (1% of ωB97M-V's).", "of_which_eV": {"zero-point": -0.03, "spin–orbit": -0.06}, "dissociation_energy_of_TaCl3(OiPr)2⁺_into_these_in_ωB97M-V_eV": 0.54}, {"dissociative ionisation": "e⁻ + TaCl3(OiPr)2 → TaCl2(OiPr)2 + Cl⁺ + 2 e⁻", "eV": {"ωB97M-V": 17.14, "PBE0-D3(BJ)": 17.18, "r²SCAN-D4": 17.35, "B2GP-PLYP-D3(BJ)": 17.22}, "agreement": "They agree on its sign, and span 0.21 eV (1% of ωB97M-V's).", "of_which_eV": {"zero-point": -0.05, "spin–orbit": -0.03}, "dissociation_energy_of_TaCl3(OiPr)2⁺_into_these_in_ωB97M-V_eV": 7.96}, {"dissociative attachment": "e⁻ + TaCl3(OiPr)2 → TaCl2(OiPr)2⁻ + Cl", "eV": {"ωB97M-V": 2.84, "PBE0-D3(BJ)": 3.09, "r²SCAN-D4": 3.16, "B2GP-PLYP-D3(BJ)": 3.15}, "agreement": "They agree on its sign, and span 0.32 eV (11% of ωB97M-V's).", "of_which_eV": {"zero-point": -0.09, "spin–orbit": -0.06}, "dissociation_energy_of_TaCl3(OiPr)2⁻_into_these_in_ωB97M-V_eV": 4.49}, {"dissociative attachment": "e⁻ + TaCl3(OiPr)2 → TaCl2(OiPr)2 + Cl⁻", "eV": {"ωB97M-V": 0.57, "PBE0-D3(BJ)": 0.68, "r²SCAN-D4": 0.75, "B2GP-PLYP-D3(BJ)": 0.82}, "agreement": "They agree on its sign, and span 0.25 eV (44% of ωB97M-V's).", "of_which_eV": {"zero-point": -0.05, "spin–orbit": -0.02}, "dissociation_energy_of_TaCl3(OiPr)2⁻_into_these_in_ωB97M-V_eV": 2.22}, {"ion pair": "e⁻ + TaCl3(OiPr)2 → TaCl2(OiPr)2⁺ + Cl⁻ + e⁻", "eV": {"ωB97M-V": 6.13, "PBE0-D3(BJ)": 6.12, "r²SCAN-D4": 6.12, "B2GP-PLYP-D3(BJ)": 6.13}, "agreement": "They agree on its sign, and span 0.01 eV (0% of ωB97M-V's).", "of_which_eV": {"zero-point": -0.03, "spin–orbit": -0.02}}]}, {"parts": [{"species": "TaCl3(OiPr)", "name": "trichloro(isopropoxo)tantalum", "spins": {"TaCl3(OiPr)": "doublet", "TaCl3(OiPr)⁺": "singlet", "TaCl3(OiPr)⁻": "singlet"}, "in_ωB97M-V_eV": {"adiabatic ionisation energy": 6.34, "adiabatic electron affinity": 1.58}}, {"species": "OiPr", "name": "isopropoxyl radical", "spins": {"OiPr": "doublet", "OiPr⁺": "singlet", "OiPr⁻": "singlet"}, "in_ωB97M-V_eV": {"adiabatic ionisation energy, to OiPr⁺ (rearranged)": 5.56, "adiabatic electron affinity": 1.72}, "notes": ["OiPr⁺ has 1 stretched or broken C–H bond (1.89 Å) and 1 new O–H contact at a bonding distance (0.98 Å).", "In the search's def2-SVP, the lowest form with the neutral's bonds is a triplet 4.2 eV higher, which may not be a minimum."]}], "thresholds": [{"bond dissociation energy at 0 K": "TaCl3(OiPr)2 → TaCl3(OiPr) + OiPr", "eV": {"ωB97M-V": 4.28, "PBE0-D3(BJ)": 4.21, "r²SCAN-D4": 4.26, "B2GP-PLYP-D3(BJ)": 4.56}, "agreement": "They agree on its sign, and span 0.35 eV (8% of ωB97M-V's).", "of_which_eV": {"zero-point": -0.12, "spin–orbit": 0.0}}, {"dissociative ionisation": "e⁻ + TaCl3(OiPr)2 → TaCl3(OiPr)⁺ + OiPr + 2 e⁻", "eV": {"ωB97M-V": 10.61, "PBE0-D3(BJ)": 10.43, "r²SCAN-D4": 10.4, "B2GP-PLYP-D3(BJ)": 10.66}, "agreement": "They agree on its sign, and span 0.26 eV (2% of ωB97M-V's).", "of_which_eV": {"zero-point": -0.1, "spin–orbit": 0.01}, "dissociation_energy_of_TaCl3(OiPr)2⁺_into_these_in_ωB97M-V_eV": 1.44}, {"dissociative ionisation": "e⁻ + TaCl3(OiPr)2 → TaCl3(OiPr) + OiPr⁺ (rearranged) + 2 e⁻", "eV": {"ωB97M-V": 9.84, "PBE0-D3(BJ)": 9.86, "r²SCAN-D4": 9.95, "B2GP-PLYP-D3(BJ)": 10.16}, "agreement": "They agree on its sign, and span 0.32 eV (3% of ωB97M-V's).", "of_which_eV": {"zero-point": -0.07, "spin–orbit": 0.01}, "dissociation_energy_of_TaCl3(OiPr)2⁺_into_these_in_ωB97M-V_eV": 0.66}, {"dissociative attachment": "e⁻ + TaCl3(OiPr)2 → TaCl3(OiPr)⁻ + OiPr", "eV": {"ωB97M-V": 2.69, "PBE0-D3(BJ)": 2.86, "r²SCAN-D4": 2.91, "B2GP-PLYP-D3(BJ)": 3.14}, "agreement": "They agree on its sign, and span 0.45 eV (17% of ωB97M-V's).", "of_which_eV": {"zero-point": -0.14, "spin–orbit": -0.04}, "dissociation_energy_of_TaCl3(OiPr)2⁻_into_these_in_ωB97M-V_eV": 4.35}, {"dissociative attachment": "e⁻ + TaCl3(OiPr)2 → TaCl3(OiPr) + OiPr⁻", "eV": {"ωB97M-V": 2.55, "PBE0-D3(BJ)": 2.58, "r²SCAN-D4": 2.59, "B2GP-PLYP-D3(BJ)": 2.79}, "agreement": "They agree on its sign, and span 0.24 eV (9% of ωB97M-V's).", "of_which_eV": {"zero-point": -0.17, "spin–orbit": 0.01}, "dissociation_energy_of_TaCl3(OiPr)2⁻_into_these_in_ωB97M-V_eV": 4.21}, {"ion pair": "e⁻ + TaCl3(OiPr)2 → TaCl3(OiPr)⁻ + OiPr⁺ (rearranged) + e⁻", "eV": {"ωB97M-V": 8.26, "PBE0-D3(BJ)": 8.51, "r²SCAN-D4": 8.59, "B2GP-PLYP-D3(BJ)": 8.73}, "agreement": "They agree on its sign, and span 0.47 eV (6% of ωB97M-V's).", "of_which_eV": {"zero-point": -0.09, "spin–orbit": -0.04}}]}], "notes": ["In ωB97M-V the lowest dissociative ionisation here is e⁻ + TaCl3(OiPr)2 → TaCl2(OiPr)2⁺ + Cl + 2 e⁻, at 9.71 eV. It's the lowest in the other methods too.", "In ωB97M-V the lowest dissociative attachment here is e⁻ + TaCl3(OiPr)2 → TaCl2(OiPr)2 + Cl⁻, at 0.57 eV. It's the lowest in the other methods too."]}, "structures": [{"species": "TaCl3(OiPr)2", "spin": "singlet", "in_ωB97X-D3(BJ)": {"parts": [{"part": "Ta", "count": 1, "Hirshfeld_charge_e": 0.72}, {"part": "Cl", "count": 1, "distances_Å": {"Ta–Cl": 2.342}, "Hirshfeld_charge_e": -0.22}, {"part": "Cl", "count": 1, "distances_Å": {"Ta–Cl": 2.315}, "Hirshfeld_charge_e": -0.18}, {"part": "Cl", "count": 1, "distances_Å": {"Ta–Cl": 2.385}, "Hirshfeld_charge_e": -0.23}, {"part": "OiPr", "count": 2, "distances_Å": {"Ta–O": 1.84}, "Hirshfeld_charge_e": -0.04}], "angles_degrees": {"Cl–Ta–Cl": [88, 90, 178], "Cl–Ta–O": [87, 88, 93, 94, 120, 122], "O–Ta–O": [117]}, "zero_point_energy_eV": 5.498, "atoms_Å": "Ta 0.000 0.000 0.000; Cl 1.742 1.118 -1.096; Cl -1.054 2.019 0.417; Cl -1.785 -1.074 1.161; C -0.015 -3.355 -1.354; C -0.932 -2.276 -1.909; C -1.019 -2.268 -3.426; O -0.456 -0.993 -1.481; H 1.012 -3.214 -1.728; H -0.004 -3.323 -0.254; H -0.366 -4.351 -1.663; H -1.938 -2.382 -1.466; H -1.663 -1.447 -3.773; H -1.443 -3.219 -3.784; H -0.019 -2.141 -3.868; C 1.377 -0.668 3.594; C 1.300 -1.591 2.389; C 2.530 -2.464 2.201; O 1.130 -0.790 1.213; H 0.465 -0.056 3.667; H 2.249 0.000 3.512; H 1.472 -1.259 4.518; H 0.393 -2.217 2.460; H 3.433 -1.842 2.098; H 2.657 -3.126 3.071; H 2.431 -3.088 1.300"}}, {"species": "TaCl3(OiPr)2⁺", "spin": "doublet", "⟨S²⟩_in_ωB97M-V": 0.76, "starts_relaxed": {"by the learned potential": 33, "by DFT": 3}, "in_ωB97X-D3(BJ)": {"parts": [{"part": "Ta", "count": 1, "Hirshfeld_charge_e": 0.77, "Hirshfeld_spin": 0.01}, {"part": "Cl", "count": 1, "distances_Å": {"Ta–Cl": 2.272}, "Hirshfeld_charge_e": -0.09, "Hirshfeld_spin": 0.0}, {"part": "Cl", "count": 1, "distances_Å": {"Ta–Cl": 2.458}, "Hirshfeld_charge_e": 0.06, "Hirshfeld_spin": 0.53}, {"part": "Cl", "count": 1, "distances_Å": {"Ta–Cl": 2.434}, "Hirshfeld_charge_e": 0.04, "Hirshfeld_spin": 0.46}, {"part": "OiPr", "count": 1, "distances_Å": {"Ta–O": 1.792}, "Hirshfeld_charge_e": 0.12, "Hirshfeld_spin": 0.0}, {"part": "OiPr", "count": 1, "distances_Å": {"Ta–O": 1.798}, "Hirshfeld_charge_e": 0.09, "Hirshfeld_spin": 0.0}], "angles_degrees": {"Cl–Ta–Cl": [63, 88, 144], "Cl–Ta–O": [92, 100, 104, 105, 107, 141], "O–Ta–O": [107]}, "zero_point_energy_eV": 5.497, "atoms_Å": "Ta 0.000 0.000 0.000; Cl 1.786 0.739 -1.194; Cl -1.106 2.139 -0.492; Cl -1.805 0.697 1.476; C -0.381 -3.597 -0.612; C -0.919 -2.591 -1.610; C -0.223 -2.593 -2.957; O -0.761 -1.250 -1.035; H 0.703 -3.459 -0.465; H -0.895 -3.512 0.357; H -0.545 -4.615 -0.995; H -2.008 -2.697 -1.730; H -0.629 -1.810 -3.613; H -0.381 -3.567 -3.444; H 0.861 -2.438 -2.838; C 0.703 -1.033 3.729; C 1.547 -1.362 2.513; C 2.941 -0.765 2.526; O 0.858 -0.854 1.329; H -0.307 -1.460 3.642; H 0.625 0.057 3.869; H 1.177 -1.460 4.625; H 1.591 -2.451 2.353; H 2.897 0.328 2.660; H 3.511 -1.191 3.365; H 3.480 -0.991 1.594"}}, {"species": "TaCl3(OiPr)2⁻", "spin": "doublet", "⟨S²⟩_in_ωB97M-V": 0.75, "starts_relaxed": {"by the learned potential": 33, "by DFT": 3}, "in_ωB97X-D3(BJ)": {"parts": [{"part": "Ta", "count": 1, "Hirshfeld_charge_e": 0.54, "Hirshfeld_spin": 0.79}, {"part": "Cl", "count": 1, "distances_Å": {"Ta–Cl": 2.434}, "Hirshfeld_charge_e": -0.37, "Hirshfeld_spin": 0.06}, {"part": "Cl", "count": 1, "distances_Å": {"Ta–Cl": 2.376}, "Hirshfeld_charge_e": -0.32, "Hirshfeld_spin": 0.07}, {"part": "Cl", "count": 1, "distances_Å": {"Ta–Cl": 2.476}, "Hirshfeld_charge_e": -0.33, "Hirshfeld_spin": 0.05}, {"part": "OiPr", "count": 2, "distances_Å": {"Ta–O": 1.906}, "Hirshfeld_charge_e": -0.26, "Hirshfeld_spin": 0.01}], "angles_degrees": {"Cl–Ta–Cl": [91, 94, 175], "Cl–Ta–O": [87, 91, 113], "O–Ta–O": [134]}, "zero_point_energy_eV": 5.451, "atoms_Å": "Ta 0.000 0.000 0.000; Cl 1.666 1.450 -1.024; Cl -1.601 1.738 0.246; Cl -1.558 -1.629 1.025; C 0.282 -3.315 -1.776; C -0.687 -2.193 -2.135; C -0.884 -2.052 -3.642; O -0.211 -0.969 -1.627; H 1.282 -3.100 -2.189; H 0.361 -3.402 -0.682; H -0.067 -4.282 -2.176; H -1.660 -2.408 -1.655; H -1.573 -1.220 -3.857; H -1.303 -2.978 -4.071; H 0.078 -1.835 -4.133; C 2.117 -0.322 3.698; C 1.288 -1.065 2.654; C 1.948 -2.365 2.204; O 1.094 -0.219 1.545; H 1.617 0.617 3.981; H 3.109 -0.072 3.288; H 2.251 -0.937 4.603; H 0.296 -1.308 3.078; H 2.917 -2.152 1.721; H 2.119 -3.039 3.060; H 1.298 -2.882 1.482"}}], "notes_on_the_results": {"doubts": ["In the reference determinant of B2GP-PLYP-D3(BJ), TaCl2(OiPr)2⁻ is a mixture of spins (⟨S²⟩ is 0.50, against 0.00 for a pure singlet), which makes B2GP-PLYP-D3(BJ) less sure.", "In ωB97M-V, TaCl3(OiPr)⁻ is a mixture of spins (⟨S²⟩ is 0.18, against 0.00 for a pure singlet), and no energy is corrected for that."]}, "run_times": ["ωB97X-D3(BJ) relaxations of a neutral species, with its vibrations, and its single points in four functionals and with spin–orbit coupling, and its ions at that structure, its Hartree–Fock orbitals and its dipole in small fields, in PySCF, 2 runs (25 to 26 atoms): 3,559 to 3,835 s each on 16 vCPUs (AMD EPYC, Intel Xeon).", "search over the ions' shapes, conformers and spins, with the learned potential OrbMol-v2, 4 runs (11 to 26 atoms): 86 to 204 s each on 4 vCPUs (AMD EPYC).", "ωB97X-D3(BJ) relaxations of a cation, with its vibrations, and its single points in four functionals and with spin–orbit coupling, in PySCF, 2 runs (25 to 26 atoms): 1,714 to 5,151 s each on 16 vCPUs (AMD EPYC).", "ωB97X-D3(BJ) relaxations of an anion, with its vibrations, and its single points in four functionals and with spin–orbit coupling, in PySCF, 2 runs (25 to 26 atoms): 3,740 to 6,090 s each on 16 vCPUs (AMD EPYC, Intel Xeon).", "ωB97X-D3(BJ) relaxations of a neutral species, with its vibrations, and its single points in four functionals and with spin–orbit coupling, and its ions at that structure, its Hartree–Fock orbitals and its dipole in small fields, in PySCF, 2 runs (1 to 11 atoms): 20 to 657 s each on 4 vCPUs (AMD EPYC).", "ωB97X-D3(BJ) relaxations of a cation, with its vibrations, and its single points in four functionals and with spin–orbit coupling, in PySCF, 2 runs (1 to 11 atoms): 14 to 291 s each on 4 vCPUs (AMD EPYC).", "ωB97X-D3(BJ) relaxations of an anion, with its vibrations, and its single points in four functionals and with spin–orbit coupling, in PySCF, 2 runs (1 to 11 atoms): 13 to 451 s each on 4 vCPUs (AMD EPYC).", "ωB97X-D3(BJ) relaxations of a neutral species, with its vibrations, and its single points in four functionals and with spin–orbit coupling, and its ions at that structure, its Hartree–Fock orbitals and its dipole in small fields, in PySCF (15 atoms): 2,988 s on 8 vCPUs (AMD EPYC).", "ωB97X-D3(BJ) relaxations of a cation, with its vibrations, and its single points in four functionals and with spin–orbit coupling, in PySCF (15 atoms): 1,254 s on 8 vCPUs (AMD EPYC).", "ωB97X-D3(BJ) relaxations of an anion, with its vibrations, and its single points in four functionals and with spin–orbit coupling, in PySCF (15 atoms): 3,762 s on 8 vCPUs (AMD EPYC)."]}